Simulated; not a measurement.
{"formula": "V(PO4)F", "space_group": "P-1", "property": "electric field gradients and quadrupole couplings", "method": {"name": "r²SCAN+U (U = 1 eV on V)", "program": "dft", "known_error": "In our tests on 74 crystals, none a known magnet or with a U, 83 quadrupole couplings lay typically 10% from the measured ones, but small ones can be far off, and in four salts with nearly degenerate d orbitals Fe's Mössbauer splittings were mostly 1.6 to 3 times too large."}, "notes": ["The gradients are for atoms at rest. Vzz is the tensor's principal value of largest size. A coupling is the size of eQVzz/h, for the isotope's tabulated quadrupole moment Q (Stone, IAEA, INDC(NDS)-0833, 2021). A site's number counts its element's sites in the structure's order.", "The gradients are those of the magnetic state, whose order, uneven filling of the orbitals or slight distortion can give a site a gradient or an asymmetry that the structure's symmetry forbids. Where it makes a site's atoms differ, the largest is given. An NQR line leaves out the hyperfine field of that order, which would split it.", "The remaining notes are on the crystal's structure and ground state.", "r²SCAN+U can choose the wrong magnetic order, or give one to a crystal that really has none.", "A U can give moments to a compound with one d electron that really has none, as it does the metal SrVO₃, and VO₂, whose ions really pair."], "caution": "Some of these results are doubtful; see the notes after them.", "structure": {"cell": {"a": 4.774, "b": 4.93, "c": 7.575, "alpha": 106.74, "beta": 91.8, "gamma": 113.82}, "sites": [["V", "1a", 0, 0, 0], ["V", "1b", 0, 0, 0.5], ["P", "2i", 0.3925, 0.7442, 0.196], ["O", "2i", 0.2409, 0.0863, 0.7707], ["O", "2i", 0.2524, 0.7943, 0.0315], ["O", "2i", 0.2762, 0.859, 0.3699], ["O", "2i", 0.2997, 0.3865, 0.1469], ["F", "2i", 0.2264, 0.3877, 0.519]], "relaxed_in": "r²SCAN+U (U = 1 eV on V)", "starting_structure": "a calculated one from the Alexandria database"}, "values": {"sites": {"V1": {"Vzz_1e21_V_per_m2": -8.13, "asymmetry": 0.87, "Vzz_axis": "at 72° to its shortest bond (to O)", "isotope": "51V", "quadrupole_coupling_size_MHz": 10.2, "highest_NQR_line_MHz": 2.01}, "V2": {"Vzz_1e21_V_per_m2": 9.19, "asymmetry": 0.27, "Vzz_axis": "at 89° to its shortest bond (to F)", "isotope": "51V", "quadrupole_coupling_size_MHz": 11.6, "highest_NQR_line_MHz": 2.46}, "P": {"Vzz_1e21_V_per_m2": 1.48, "asymmetry": 0.62}, "O1": {"Vzz_1e21_V_per_m2": -10.1, "asymmetry": 0.78, "isotope": "17O", "quadrupole_coupling_size_MHz": 6.22, "highest_NQR_line_MHz": 1.71}, "O2": {"Vzz_1e21_V_per_m2": 9.71, "asymmetry": 0.1, "isotope": "17O", "quadrupole_coupling_size_MHz": 6.01, "highest_NQR_line_MHz": 1.8}, "O3": {"Vzz_1e21_V_per_m2": 10.5, "asymmetry": 0.07, "isotope": "17O", "quadrupole_coupling_size_MHz": 6.53, "highest_NQR_line_MHz": 1.96}, "O4": {"Vzz_1e21_V_per_m2": 9.2, "asymmetry": 0.24, "isotope": "17O", "quadrupole_coupling_size_MHz": 5.69, "highest_NQR_line_MHz": 1.69}, "F": {"Vzz_1e21_V_per_m2": -4.03, "asymmetry": 0.48}}}, "ground_state": {"method": "r²SCAN+U", "program": "dft", "energy_above_hull_meV_per_atom": 86, "magnetic_order": "ferromagnetic", "kind_of_order_is_decided_in_this_method": false}, "notes_on_the_results": {"notes": ["By Löwdin's projections, V1's d orbitals hold 3.04 electrons, and dxy + dx²−y² − (dxz + dyz)/2 − dz² is −0.33, with z along the axis of Vzz; V2's d orbitals hold 3.01 electrons, and dxy + dx²−y² − (dxz + dyz)/2 − dz² is −0.18, with z along the axis of Vzz. These counts move charge from anions to cations, so they compare only between sites with like neighbours, and to about 0.03 electron. A positive imbalance makes Vzz more positive, but uneven p orbitals, which aren't counted, often outweigh it.", "Where the asymmetry is near 1, Vzz's sign and axis say little.", "The remaining notes are on the crystal's structure and ground state.", "The crystal lies 86 meV per atom above another structure of this formula, one from the Materials Project in space group C2/c.", "The magnetic order is undecided, since the lowest states are too close to rank with confidence.", "The gap depends on the order: in r²SCAN+U and on the same k-points, another state, with opposed spins and no net moment, has a gap that is 0.19 eV wider.", "The electrons with a U may settle in several states, and this is the lowest that a search found in this cell."]}, "run_times": {"this_property": ["r²SCAN+U single point with electric field gradients (14 atoms, 288 k-points, spin-polarised): 37 s on 16 vCPUs (AMD EPYC).", "r²SCAN+U single point (14 atoms, 288 k-points, spin-polarised): 38 s on 16 vCPUs (AMD EPYC).", "Together these used 20 vCPU-minutes."]}}